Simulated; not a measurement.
{"formula": "BaFeGa3", "space_group": "Pm-3m", "property": "Bader charges", "method": {"name": "r²SCAN, with Bader's analysis of the density", "program": "our DFT code", "known_error": "In our tests on over 100 crystals, our DFT code's and VASP's mean charges of an element differed by 0.01 e in the median, and by about 0.3 e at most, in perchlorates, where our DFT code's match a calculation with all the electrons."}, "notes": ["A Bader charge is not an oxidation state: in a salt it's usually smaller, and in an alloy it also counts how the atoms share the space.", "Our own script averages the atoms' charges, and gives any maximum of the density on a bond between two like atoms of a non-metal or metalloid to those atoms.", "Electrons between the atoms, as in an electride, count as an atom's unless the density has a maximum there.", "The remaining notes are on the crystal's structure and ground state.", "r²SCAN puts the magnetic metals Cr, Fe and Co too low in energy beside many of their compounds, so one that has been made can seem unstable, most of all where that element is among its competing phases.", "r²SCAN can give a metal moments that are too large, or that the real one lacks, and can choose the wrong order."], "structure": {"cell": {"a": 4.736}, "sites": [["Ba", "1a", 0, 0, 0], ["Fe", "1b", 0.5, 0.5, 0.5], ["Ga", "3c", 0, 0.5, 0.5]], "relaxed_in": "r²SCAN", "starting_structure": "a calculated one from the Alexandria database"}, "values": {"mean_charges_e": {"Ba": 1.07, "Fe": -0.33, "Ga": -0.24}, "mean_basin_volumes_Å3": {"Ba": 26.0, "Fe": 14.9, "Ga": 21.8}}, "ground_state": {"method": "r²SCAN", "program": "our DFT code", "energy_above_hull_meV_per_atom": 126, "magnetic_order": "antiferromagnetic"}, "run_times": {"this_property": ["Our DFT code, r²SCAN single point with Bader charges (10 atoms, 432 k-points, spin-polarised): 35 s on 4 vCPUs (AMD EPYC)."]}}